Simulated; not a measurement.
{"property": "binding of a point defect to a dislocation", "host": "GaN", "host_structure": "wurtzite", "dislocation": "threading edge (a-type) dislocation", "burgers_vector": "1/3⟨11-20⟩, 3.18 Å long", "line": "[0001]", "glide_plane": "{1-100}", "form": "8 ring (rings as seen along the line), which in r²SCAN lies 0.12 eV/Å above the lowest form found", "defect": "interstitial Ni", "series": ["Interstitials at the threading edge (a-type) dislocation (8 ring) in GaN, by defect", "Interstitial Ni at the dislocations of GaN, by dislocation"], "definition": "The defect's energy in the perfect crystal less that at its best place found at the core, each over the same cell without it, so that a positive value means attraction. The defect is defined by the atoms added and removed, and may take any shape. The main value has the Fermi level at the middle of each method's own gap, and on each side the charge that HSE06 makes stable there, among those found. The cores' own bands keep their filling.", "cell": "A periodic cell of 680 atoms, 10.4 Å long along the line, has two straight dislocations of opposite sign. Each lies 18 Å from the nearest other, and the cell was strained to cancel its mean stress, except along the line. One dislocation takes the defect.", "method": "Plane-wave PAW DFT in our DFT code, at 0 K, with no vibrations or spin–orbit coupling. Every run has a cutoff of 330 eV (the middle of its fade, and below the program's default for many elements) and Gaussian smearing of 0.01 eV. r²SCAN relaxed the structures, at its own lattice. The values in HSE06 and a dielectric-dependent r²SCAN hybrid (18.4% exact exchange, which is 1/ε∞ in r²SCAN) are single points on those. Each supercell's energy follows our DFT code's search for lower electronic states, magnetic ones included. The reference is a perfect supercell of 672 atoms with the same length along the line. Forces are under 0.02 eV/Å, at the k-point (¼, ¼, ¼). Charged cells have Kumagai and Oba's correction, with r²SCAN's static permittivity (a mean of 9.9), and the two cells are aligned by the potential at the atoms farthest from the cores. A charge counts only where our own test finds its carriers bound to the defect, and not spread through the cell or along a core. A carrier that only a hybrid's own relaxation would trap is missed.", "search": "At the core the learned potential PET-OMat made 96 relaxations, from unlike hollows and other places and from random leaps. At each charge of the main search another learned potential relaxed 76 starts. In 240 more in all, the interstitial had changed places with a near atom. DFT relaxed 20 structures: the lowest of those, and at other charges its own lowest. The perfect crystal was searched likewise, with 7 in DFT.", "known_errors": "This kind of calculation missed its small check against measurements. In Si, r²SCAN binds neutral O 44% and neutral B 90% more strongly than measured, and neutral Au 53% more weakly, though measurements average over sites. A weaker check of sites, mostly against images of nitride alloys, passed with 9 of 10: in eight cases in GaN, AlN and diamond (four from one experiment) r²SCAN puts the solute on the observed side of the core, as its size alone would, and in GaN it picks the dislocation that gathers more Al, but not the one that gathers more Mg. Binding energies in other hosts, and the charge levels, are unchecked. In 15 repeats, a cell with 1.8 times the atoms changed r²SCAN's binding by 0.025 eV (3%) on average, and by up to 0.08 eV (20%) for a charged dopant in GaAs. In 5, a longer line changed it by 0.016 eV (1%) on average. In 29 random cases, two searches from different seeds, one twice as wide and neither with exchanges of atoms, gave main values within 0.05 eV in 25. For a vacancy and an interstitial in SiC they differed by 0.6 and 0.7 eV (19 and 66%). In 6 cases the energy at some charge differed by over 0.1 eV, so the other charges and the levels are less sure. On 67 bindings in 14 semiconductors, r²SCAN in VASP differed by 0.024 eV (2%) on average, and at most by 0.18 eV (43%), for Cu in InP. That leaves out five in which VASP ended in another spin state, and those in which it gave no value. In 58 tests of r²SCAN, PBEsol and RPBE on small cells, these settings gave forces within 0.5% of those at 600 eV with the default cores.", "doubts": ["Some of these results are doubtful; see the notes after them."], "charge": {"at_the_core": 1, "in_the_perfect_crystal": 1}, "binding_energy_eV": {"r²SCAN": 4.75, "HSE06": 4.61, "dielectric-dependent r²SCAN hybrid": 4.64}, "agreement": "All find attraction. They span 0.14 eV, or 3% of their mean size.", "by_charge": {"+2": {"r²SCAN at the core": "leaves holes in a band", "r²SCAN in the perfect crystal": "6 N + 3 Ga at 2.08–2.34 Å, 2.0 μB"}, "+1": {"r²SCAN at the core": "3 N + 1 Ga at 1.94–2.33 Å, 1.0 μB", "r²SCAN in the perfect crystal": "3 N + 2 Ga at 1.84–2.24 Å, 1.0 μB", "binding_eV": {"r²SCAN": 4.75, "HSE06": 4.61}}, "0": {"r²SCAN at the core": "2 N at 1.80–1.81 Å, 0.0 μB", "r²SCAN in the perfect crystal": "3 N + 3 Ga at 1.88–2.33 Å, 0.0 μB", "binding_eV": {"r²SCAN": 5.03, "HSE06": 4.95}}, "−1": {"r²SCAN at the core": "3 N + 1 Ga at 1.90–2.34 Å, 1.0 μB", "r²SCAN in the perfect crystal": "not calculated"}, "−2": {"r²SCAN at the core": "2 N at 1.81–1.82 Å, 0.0 μB", "r²SCAN in the perfect crystal": "not calculated"}, "−3": {"r²SCAN at the core": "3 N + 3 Ga at 2.03–2.44 Å, 1.0 μB", "r²SCAN in the perfect crystal": "not calculated"}}, "charge_levels": {"about": "Transitions between the charges that count, in eV above the perfect crystal's valence edge, so with no shallow, hydrogen-like ones. HSE06 has only the charges that r²SCAN makes stable in or near its gap, at the core or in the crystal. The core's are given only within the window in which the clean core stays neutral, as judged by the clean array's bands and by opening or forming a bond to trap two carriers, with like trials of one. Here it's narrowed by a deeper trap, which separate runs found by relaxing a guest's charged form without the guest.", "r²SCAN": {"crystal's_gap": 2.37, "in_the_perfect_crystal": {"+2/+1": 0.76, "+1/0": 1.49}, "window": [0.5, 2.03], "at_the_core": {"+1/0": 1.2, "0/−1": 1.79}, "binding_eV_with_the_Fermi_level_at_the_window's_ends": [4.49, 5.27]}, "HSE06": {"crystal's_gap": 3.21, "in_the_perfect_crystal": {"+2/+1": 1.3, "+1/0": 2.35}, "window": [0.65, 2.76], "at_the_core": {"+1/0": 2.02, "0/−1": 2.28, "−1/−3": 2.69}, "binding_eV_with_the_Fermi_level_at_the_window's_ends": [3.96, 5.57]}}, "by_place": {"about": "r²SCAN's binding at each unlike place that it relaxed, with the charge 0 there and in the perfect crystal.", "columns": ["x from the core's middle (Å)", "y", "the clean site's volume (% over the crystal's)", "nearest atoms", "binding (eV)"], "rows": [[0.1, 1.2, 9.7, "2 N at 1.80–1.81 Å", 5.03], [0.1, 0.8, 5.8, "2 N at 1.92–2.16 Å", 4.87], [0.4, 1.4, 11.1, "3 N + 2 Ga at 2.01–2.40 Å", 4.78], [0.9, 1.7, 9.0, "2 N + 2 Ga at 1.92–2.38 Å", 4.67], [-2.8, 1.4, 4.4, "3 N + 2 Ga at 2.00–2.44 Å", 4.55]]}, "structures_in_r²SCAN": {"about": "Of the main states. Atoms are given in Å from the guest, with z along the line, and at the core y normal to {1-100}. The crystal's nearest neighbours are 1.95 Å apart. An interstitial's clean site is the six nearest atoms of the clean cell. A Löwdin charge depends on its basis, and suits only a comparison of the two places.", "clean_core": {"period_ang": 5.18, "in_5.18_ang_of_line": {"rings_of_3_4_5_or_7_atoms": {}, "atoms_without_their_four_usual_neighbours": {"Ga bonded to 3 N": 1, "N bonded to 3 Ga": 1}}, "shortest_and_longest_bonds_ang": {"Ga–N": [1.82, 2.22]}, "least_and_greatest_bond_angle_deg": [90, 129]}, "at_the_core": {"ang_from_the_core's_middle": 1.5, "side": "away from the extra half-plane (stretched)", "clean_site's_Voronoi_volume_percent_over_the_crystal's": 11.1, "electron's_potential_energy_at_the_clean_site_over_the_far_atoms'_eV": -0.13, "nearest_atoms": "3 N + 1 Ga at 1.94–2.33 Å", "host_atoms_that_moved_over_0.3_bonds": 6, "Lowdin_charge_e": 0.9, "moment_added_to_the_cell_muB": 1.0, "guest's_Hirshfeld_moment_muB": 0.87, "charge_correction_eV": 0.05, "atoms": ["Ni 0.00 0.00 0.00", "N -1.13 1.11 -1.13", "N -0.35 -1.67 -1.13", "N 1.78 -0.02 1.26", "Ga 2.25 -0.09 -0.58", "Ga -1.24 1.22 2.13", "Ga -2.87 0.31 -0.55", "Ga -0.38 -1.97 2.16", "Ga 1.05 -2.83 -0.56", "Ga -0.72 2.94 -0.55", "N -2.83 0.30 1.41", "Ga -1.89 -2.64 -0.54", "N 2.47 -1.80 -1.29", "N 1.03 -2.89 1.34", "N -0.70 2.95 1.41", "Ga -1.23 1.23 -3.02"]}, "in_the_perfect_crystal": {"nearest_atoms": "3 N + 2 Ga at 1.84–2.24 Å", "host_atoms_that_moved_over_0.3_bonds": 0, "Lowdin_charge_e": 0.88, "moment_added_to_the_cell_muB": 1.0, "guest's_Hirshfeld_moment_muB": 0.73, "charge_correction_eV": 0.05, "atoms": ["Ni 0.00 0.00 0.00", "N 0.00 -1.82 0.29", "N -1.62 1.11 0.32", "N 1.62 1.11 0.32", "Ga -1.78 -0.83 1.09", "Ga 1.78 -0.83 1.09", "Ga 0.00 2.12 1.05", "Ga 0.00 -1.76 -1.73", "Ga -1.62 1.08 -1.68", "Ga 1.62 1.08 -1.68", "N -1.61 -0.79 -2.28", "N 1.61 -0.79 -2.28", "N 0.00 2.00 -2.28", "N -1.62 -0.79 2.98", "N 1.62 -0.79 2.98"]}}, "notes_on_the_results": {"doubts": ["With the guest taken out again, the dislocation relaxed up to 0.41 eV below the clean cell in r²SCAN. In every method such a fall is taken off the binding of each state whose core has changed in that way, which for the main one is 0.29 eV in r²SCAN, 0.48 eV in HSE06 and 0.88 eV in the dielectric-dependent r²SCAN hybrid. A state that is only about halfway there is unsure by the whole fall, and a level includes any difference between its two charges' falls.", "Atoms over two bonds from the defect moved by up to 0.7 Å, so the core has shifted or been rebuilt, and the value holds for one defect in each 10 Å of line.", "Our DFT code warned of changed_orbitals in r²SCAN."]}, "run_times": ["r²SCAN relaxation of the host alone in the dipole's cell, with a search for lower electronic states, in our DFT code (680 atoms): 1,029 s on 32 vCPUs (AMD EPYC).", "a search of a defect's sites and shapes, with the learned potential PET-OMat, 2 runs (672 to 680 atoms): 229 to 264 s each on 16 vCPUs (Intel Xeon).", "r²SCAN relaxation of the defect in the dipole's cell, with a search for lower electronic states, in our DFT code, 20 runs (681 atoms): 71 to 342 s each on one H100.", "relaxations with a learned potential, and not DFT, 17 runs (673 to 681 atoms): 8 to 55 s each on one shared H100.", "r²SCAN relaxation of the host after the guest has left, in the dipole's cell, with a search for lower electronic states, in our DFT code, 7 runs (680 atoms): 40 to 66 s each on one H100.", "HSE06 single point of the defect in the dipole's cell, with a search for lower electronic states, in our DFT code, 4 runs (681 atoms): 136 to 205 s each on one H100.", "HSE06 single point of the host alone in the dipole's cell, with a search for lower electronic states, in our DFT code (680 atoms): 77 s on one H200.", "HSE06 single point of the host after the guest has left, in the dipole's cell, with a search for lower electronic states, in our DFT code, 2 runs (680 atoms): 86 s each on one H100.", "r²SCAN relaxation of carriers that the clean core traps, in the dipole's cell, with a search for lower electronic states, in our DFT code, 2 runs (680 atoms): 3,060 to 13,334 s each on 32 vCPUs (AMD EPYC).", "r²SCAN relaxation of carriers that the clean core traps, in the dipole's cell, with a search for lower electronic states, in our DFT code, 7 runs (680 atoms): 47 to 89 s each on one H100.", "HSE06 single point of carriers that the clean core traps, in the dipole's cell, with a search for lower electronic states, in our DFT code (680 atoms): 86 s on one H100.", "dielectric-dependent r²SCAN hybrid single point of the defect in the dipole's cell, with a search for lower electronic states, in our DFT code (681 atoms): 246 s on one H100.", "dielectric-dependent r²SCAN hybrid single point of the host alone in the dipole's cell, with a search for lower electronic states, in our DFT code (680 atoms): 110 s on one H100.", "dielectric-dependent r²SCAN hybrid single point of the host after the guest has left, in the dipole's cell, with a search for lower electronic states, in our DFT code (680 atoms): 110 s on one H100.", "r²SCAN relaxation of the host alone in the perfect supercell, with a search for lower electronic states, in our DFT code (672 atoms): 531 s on 32 vCPUs (AMD EPYC).", "r²SCAN relaxation of the defect in the perfect supercell, with a search for lower electronic states, in our DFT code, 7 runs (673 atoms): 53 to 155 s each on one H100.", "HSE06 single point of the defect in the perfect supercell, with a search for lower electronic states, in our DFT code, 3 runs (673 atoms): 100 to 198 s each on one H100.", "HSE06 single point of the host alone in the perfect supercell, with a search for lower electronic states, in our DFT code (672 atoms): 81 s on one H100.", "dielectric-dependent r²SCAN hybrid single point of the defect in the perfect supercell, with a search for lower electronic states, in our DFT code (673 atoms): 229 s on one H100.", "dielectric-dependent r²SCAN hybrid single point of the host alone in the perfect supercell, with a search for lower electronic states, in our DFT code (672 atoms): 99 s on one H200."]}